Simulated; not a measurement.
{"material": "amorphous Ti₃₈Si₃₄Ge₂₈ oxide", "family": "optical oxide films and glasses", "design": {"base": "Si", "second": "Ge", "second_percent": 28, "third": "Ti", "third_percent": 38, "fourth": null, "fourth_percent": 0}, "nominal_atomic_percent": {"Ge": 9.33, "O": 66.67, "Si": 11.33, "Ti": 12.67}, "method": "One cell of this glass, which learned potentials quenched from the melt and DFT then relaxed. One cell's values scatter about the glass's. Springs kept the hot anions from pairing. So fast a quench leaves more disorder than a real glass has, and the composition may really crystallise or unmix. VASP then calculated the cells in r²SCAN+rVV10 at one k-point, without spin. A cell counts as relaxed if no force is over 0.15 eV/Å. A learned potential proposes how the ions follow a strain or a field, and directions in which it slides are pinned. That can leave one cell's modulus a fifth too high. The moduli are Voigt's averages, an upper bound. Neighbours are counted within 1.32 times the cation's usual distance to its three nearest anions, and their means are over the cations. The mean bond length averages each kind of bond's median. The formation energy is from the elements' crystals and molecules, whose runs had their own cutoff and k-meshes, with no correction. The electrons' responses are plain r²SCAN's. The spectrum is of independent electrons on a finer mesh, with the empty bands raised by HSE06's shift. Tauc's line is fitted where α is 30,000 to 200,000 per cm, and no gap is given where it ends well below the cells' lowest transitions. The index is at 633 nm, from ε∞ in a finite field, with that spectrum's dispersion.", "check_against_measurements": {"summary": "Against measurements on dense films and bulk glasses of oxides and oxynitrides, this method's mean error, and its root-mean-square error in a change, were: density 1% low and 5% (45 cases); Young's modulus 18% low and 21% (29 cases); index 1% high and 3% (34 cases); dielectric constant κ 3% low and 37% (76 cases); Tauc gap 13% low and 23% (31 cases, and 1 with no value). Over amorphous materials of all sorts, they were 1% high and 2% for 50 bond lengths, and 1% high and 13% for 53 coordination numbers. No formation energy or thermal conductivity was compared.", "properties": {"density": {"bar": "met", "least_change_taken_as_resolved": "12%"}, "Young's modulus": {"bar": "missed, with an error in a change of 21% (23% among films), against a bar of 11% and 64% for predicting no change", "least_change_taken_as_resolved": "26%"}, "refractive index": {"bar": "missed, with an error in a change of 4.1% among films, against a bar of 3.5% and 19% for predicting no change", "least_change_taken_as_resolved": "7%"}, "dielectric constant κ": {"bar": "missed, with an error in a change of 37% (45% among films), against a bar of 15% and 90% for predicting no change", "least_change_taken_as_resolved": "57%"}, "Tauc gap": {"bar": "missed, with an error in a change of 23%, against a bar of 9% and 39% for predicting no change", "least_change_taken_as_resolved": "26%"}, "mean bond length": {"bar": "missed, with an error in a change of 2.7% among films, against a bar of 2% and 22% for predicting no change", "least_change_taken_as_resolved": "4%"}, "mean coordination number": {"bar": "missed, with an error in a change of 13% (15% among films), against a bar of 10% and 69% for predicting no change", "least_change_taken_as_resolved": "17%"}}}, "atoms_in_the_cell": {"Ge": 9, "O": 66, "Si": 11, "Ti": 13}, "density_g_per_cm3": 3.013, "youngs_modulus_gpa": 55.926, "mean_coordination": 4.212, "mean_bond_length_angstrom": 1.743, "formation_energy_ev_per_atom": -2.74, "bulk_modulus_gpa": 37.282, "shear_modulus_gpa": 22.371, "failures": [], "structure_from_the_learned_potential": {"cubic_cell_side_angstrom": 11.332, "positions_angstrom": {"Ge": [[5.074, 4.507, 2.379], [5.913, 9.673, 7.135], [3.253, 5.761, 10.423], [8.733, 1.651, 3.49], [8.524, 8.911, 1.71], [8.517, 10.963, 5.964], [4.906, 3.559, 5.457], [7.436, 6.342, 2.068], [9.72, 11.242, 8.743]], "O": [[9.734, 0.273, 7.027], [7.897, 7.53, 0.855], [2.795, 8.932, 1.644], [6.596, 7.128, 3.362], [2.364, 5.614, 4.173], [8.482, 0.63, 9.721], [7.299, 10.751, 7.21], [2.687, 1.417, 0.251], [4.278, 1.988, 5.079], [6.086, 8.305, 8.22], [11.048, 2.579, 6.825], [8.795, 5.461, 2.684], [1.274, 3.088, 4.665], [7.348, 9.979, 2.419], [5.699, 0.437, 1.533], [2.444, 0.759, 9.102], [11.266, 7.95, 4.801], [1.975, 3.242, 8.08], [6.325, 3.523, 6.453], [3.433, 4.88, 2.017], [1.8, 6.803, 6.668], [6.097, 9.136, 5.485], [4.442, 10.506, 7.531], [7.064, 2.06, 11.306], [4.805, 10.002, 3.237], [9.318, 8.153, 3.07], [7.128, 2.606, 8.758], [3.514, 9.783, 10.193], [2.781, 2.615, 2.889], [5.687, 0.535, 9.662], [5.083, 2.896, 1.542], [7.393, 2.292, 2.578], [10.9, 7.639, 10.312], [8.612, 7.112, 9.131], [10.705, 5.246, 6.03], [0.148, 4.984, 10.438], [0.468, 11.25, 0.77], [11.053, 10.085, 3.178], [2.907, 8.37, 4.58], [6.463, 5.183, 8.54], [0.219, 2.353, 10.663], [3.398, 4.083, 10.867], [7.608, 6.815, 6.385], [1.313, 3.791, 1.213], [9.844, 0.909, 2.348], [5.501, 4.422, 4.054], [9.515, 2.884, 4.388], [2.386, 11.303, 3.751], [7.941, 0.613, 4.659], [10.992, 6.371, 1.274], [6.287, 5.242, 1.381], [4.442, 6.935, 10.896], [9.533, 9.58, 9.183], [9.642, 9.957, 0.915], [1.913, 6.761, 11.081], [9.277, 9.579, 5.237], [0.045, 0.43, 9.029], [4.607, 3.288, 8.421], [11.256, 4.741, 3.322], [1.889, 1.05, 6.253], [3.181, 5.567, 8.683], [4.864, 6.685, 5.729], [10.094, 3.912, 1.054], [3.61, 4.441, 6.325], [10.677, 7.769, 7.676], [5.409, 9.243, 0.799]], "Si": [[10.262, 8.975, 4.1], [6.379, 1.877, 1.4], [5.811, 10.237, 2.01], [7.064, 1.395, 9.824], [0.08, 3.72, 0.131], [9.939, 8.036, 9.075], [10.62, 10.913, 1.82], [10.261, 5.157, 2.117], [3.294, 4.131, 7.928], [0.308, 6.47, 11.107], [6.154, 3.67, 8.072]], "Ti": [[3.056, 6.747, 5.378], [3.101, 2.986, 0.98], [3.045, 9.643, 3.317], [4.033, 11.178, 9.172], [1.768, 4.256, 3.172], [1.091, 1.686, 7.672], [1.181, 0.824, 10.674], [7.15, 6.819, 8.13], [6.38, 7.385, 5.143], [10.902, 3.577, 5.344], [0.049, 6.892, 6.29], [3.847, 8.578, 0.183], [2.564, 1.564, 4.549]]}}, "structure_relaxed_by_dft": {"cubic_cell_side_angstrom": 11.332, "positions_angstrom": {"Ge": [[5.041, 4.512, 2.364], [5.903, 9.696, 7.153], [3.233, 5.761, 10.446], [8.758, 1.657, 3.454], [8.548, 8.893, 1.709], [8.521, 10.942, 5.942], [4.882, 3.584, 5.455], [7.417, 6.343, 2.088], [9.722, 11.231, 8.727]], "O": [[9.764, 0.226, 7.003], [7.898, 7.515, 0.858], [2.868, 8.959, 1.631], [6.584, 7.151, 3.379], [2.385, 5.587, 4.204], [8.5, 0.651, 9.705], [7.293, 10.774, 7.19], [2.695, 1.397, 0.225], [4.265, 2.005, 5.063], [6.072, 8.352, 8.271], [11.037, 2.564, 6.841], [8.757, 5.43, 2.713], [1.267, 3.08, 4.662], [7.403, 9.982, 2.454], [5.76, 0.443, 1.508], [2.442, 0.779, 9.089], [11.305, 7.978, 4.8], [1.958, 3.235, 8.103], [6.309, 3.563, 6.448], [3.391, 4.872, 2.007], [1.839, 6.858, 6.675], [6.056, 9.126, 5.506], [4.431, 10.546, 7.54], [7.076, 2.109, 11.293], [4.845, 10.048, 3.242], [9.355, 8.112, 3.053], [7.143, 2.635, 8.74], [3.549, 9.849, 10.218], [2.758, 2.601, 2.872], [5.713, 0.565, 9.657], [5.075, 2.889, 1.551], [7.4, 2.321, 2.578], [10.898, 7.611, 10.281], [8.583, 7.107, 9.149], [10.77, 5.256, 6.029], [0.061, 4.924, 10.436], [0.496, 11.219, 0.773], [11.005, 10.115, 3.189], [2.985, 8.341, 4.544], [6.406, 5.203, 8.559], [0.177, 2.292, 10.685], [3.42, 4.076, 10.877], [7.615, 6.867, 6.437], [1.3, 3.764, 1.192], [9.852, 0.935, 2.282], [5.459, 4.453, 4.044], [9.557, 2.885, 4.357], [2.378, 11.282, 3.747], [7.986, 0.61, 4.63], [10.904, 6.343, 1.246], [6.246, 5.273, 1.376], [4.411, 6.959, 10.9], [9.517, 9.573, 9.18], [9.652, 9.943, 0.89], [1.855, 6.671, 11.113], [9.234, 9.524, 5.229], [0.059, 0.401, 9.013], [4.597, 3.272, 8.412], [11.267, 4.771, 3.315], [1.889, 1.048, 6.244], [3.164, 5.561, 8.703], [4.892, 6.654, 5.789], [10.071, 3.854, 1.105], [3.582, 4.449, 6.34], [10.645, 7.757, 7.656], [5.499, 9.25, 0.805]], "Si": [[10.258, 8.965, 4.098], [6.397, 1.904, 1.391], [5.872, 10.255, 2.023], [7.088, 1.431, 9.815], [0.034, 3.67, 0.145], [9.916, 8.022, 9.065], [10.616, 10.912, 1.801], [10.225, 5.134, 2.133], [3.278, 4.125, 7.944], [0.249, 6.416, 11.093], [6.142, 3.688, 8.071]], "Ti": [[3.091, 6.736, 5.388], [3.082, 2.965, 0.965], [3.094, 9.647, 3.312], [4.048, 11.236, 9.176], [1.762, 4.257, 3.17], [1.095, 1.675, 7.669], [1.183, 0.792, 10.663], [7.106, 6.841, 8.166], [6.388, 7.384, 5.174], [10.915, 3.57, 5.365], [0.087, 6.914, 6.284], [3.93, 8.631, 0.183], [2.561, 1.557, 4.536]]}}, "run_times": ["melt and quench on the learned potential PET-MAD-S 1.6 (with VASP's single points, to correct its pressure), 6 runs (96 to 99 atoms): 3,830 to 7,556 s each on 4 vCPUs (AMD EPYC, Intel Xeon).", "r²SCAN+rVV10 relaxation in VASP, 6 runs (96 to 99 atoms): 534 to 2,745 s each on 16 vCPUs (AMD EPYC, Intel Xeon).", "r²SCAN response to a field in VASP, 4 runs (96 to 99 atoms): 1,153 to 2,829 s each on 16 vCPUs (AMD EPYC, Intel Xeon).", "r²SCAN+rVV10 force constants in VASP, 4 runs (96 to 99 atoms): 999 to 1,407 s each on 16 vCPUs (AMD EPYC).", "r²SCAN+rVV10 elastic constants in VASP, 6 runs (96 to 99 atoms): 1,995 to 2,561 s each on 16 vCPUs (AMD EPYC, Intel Xeon).", "HSE06 levels in VASP, 4 runs (96 to 99 atoms): 240 to 453 s each on 16 vCPUs (AMD EPYC, Intel Xeon).", "r²SCAN optical spectrum in VASP, 4 runs (96 to 99 atoms): 808 to 1,225 s each on 16 vCPUs (AMD EPYC).", "r²SCAN response to a field in VASP (again, by damped steps, as the Born charges had missed their sum rule), 2 runs (96 atoms): 2,911 to 3,856 s each on 16 vCPUs (AMD EPYC, Intel Xeon)."]}